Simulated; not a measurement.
{"formula": "RuCd2H6", "space_group": "Fm-3m", "property": "spin–orbit splittings at the band edges", "method": {"name": "r²SCAN with spin–orbit coupling", "program": "dft", "known_error": "In our tests on 11 semiconductors with no atom heavier than tellurium, r²SCAN's split-off energies were typically 5% under the measured ones (in Carrier and Wei, arXiv:cond-mat/0403409), while its gaps are usually too narrow, and its spin splittings have had only one test against measurement (Sakano et al., arXiv:1205.3005)."}, "notes": ["The bands, and so the gap, were made self-consistent with spin–orbit coupling, with no atom moved.", "The crystal has an inversion, which with time reversal keeps every level twofold, so no band's spins are split.", "Coordinates of k are in the reciprocal axes of the conventional cell.", "The remaining notes are on the crystal's structure and ground state.", "The gap in r²SCAN is typically 20 to 30% too narrow, by our tests."], "caution": "The crystal's structure or ground state is in some doubt; see the notes after the results.", "values": {"r²SCAN_gap_without_the_coupling_eV": 3.19, "r²SCAN_gap_with_the_coupling_eV": 3.14, "valence_top_at": "near k = (0.5, 0, 0)", "conduction_bottom_at": "L", "valence_spin_splitting_meV": 0, "valence_spin_splitting_coefficient_α_eV_Å": 0, "conduction_spin_splitting_meV": 0, "conduction_spin_splitting_coefficient_α_eV_Å": 0}, "structure": {"cell": {"a": 6.875}, "sites": [["Ru", "4a", 0, 0, 0], ["Cd", "8c", 0.25, 0.25, 0.25], ["H", "24e", 0.2437, 0, 0]], "relaxed_in": "r²SCAN", "starting_structure": "a calculated one from the Alexandria database"}, "ground_state": {"method": "r²SCAN", "program": "dft", "energy_above_hull_meV_per_atom": 8, "magnetic_order": "none"}, "notes_on_the_results": {"notes": ["Without the coupling, neither edge is a threefold level that lies clear of the other bands, so no split-off energy is given.", "The remaining notes are on the crystal's structure and ground state.", "The crystal lies 8 meV per atom above another structure of this formula, one from our own calculations in space group R-3."]}, "run_times": {"this_property": ["r²SCAN+SOC single point with band energies (9 atoms, 5×5×5 k-mesh, with a search for the band edges over many further k-points): 5 s on 16 vCPUs (Intel Xeon)."]}}